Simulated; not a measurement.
{"formula": "Ba2VO3F", "space_group": "Pmmn", "property": "relaxed structure and formation energy", "method": {"name": "r²SCAN+U (U = 1 eV on V)", "program": "dft", "known_error": "On oxides and halides with a U in our tests, it missed measured formation enthalpies by 0.03 eV per atom and volumes by 1% on average. Its competing phases and elements may have used any of our builds. Put on one zero, their energies agreed within 0.13 meV per atom in nine of ten, but about one magnetic run in fifty ended in another state."}, "notes": ["A learned potential took the relaxation's first steps, and DFT finished it. No distortion of lower symmetry was looked for, except any that an order of spins or orbitals brings, so the crystal may be unstable against one.", "The hull is built from a list of measured and predicted phases of these elements, in the same method. Most of those were relaxed by a learned potential and then loosely by DFT, which in a few left the potential's cell as it was.", "The energies of the metals with a U, and of O₂, F₂ and Cl₂, each have a shift that is fitted to measured formation enthalpies.", "In our tests on fluorides of Cr and Co, the method favoured the metal's higher valence by about 0.2 eV per metal atom, which bears on the energy above the hull.", "A label such as Ba1 counts that element's sites, in the structure's order.", "The formation energy is relative to bcc Ba, V's fitted energy, O₂'s fitted energy and F₂'s fitted energy.", "Its gap is called direct or indirect in the zone of the magnetic cell, which is twice as large as the crystal's primitive cell and folds its bands.", "In our tests on oxides, the gap in r²SCAN with a U missed measured ones by 0.5 eV on average, and was about as often too wide as too narrow.", "r²SCAN+U can choose the wrong magnetic order, or give one to a crystal that really has none.", "With a U, an order of the d orbitals can distort a crystal far more than it really does."], "caution": "Some of these results are doubtful; see the notes after them.", "values": {"formation_energy_eV_per_atom": -3.112, "energy_above_hull_meV_per_atom": 5, "band_gap_eV": 1.21, "gap_is_direct": false, "least_direct_gap_eV": 1.37, "density_g_per_cm3": 5.86, "volume_Å3_per_atom": 15.88, "magnetic_order": "antiferromagnetic", "kind_of_order_is_decided_in_this_method": true, "net_moment_μB_per_formula_unit": 0.0, "dimensions_of_bonding": 3, "is_polar": false, "nearest_neighbours_Å": {"V–O": 1.88, "V–F": 2.51, "Ba–O": 2.64}, "neighbours": {"Ba1": "9 O at 2.73 to 2.91 Å", "Ba2": "4 O (2 at 2.64 and 2 at 2.65 Å) and 5 F (1 at 2.79 and 4 at 2.91 Å)", "V": "5 O (1 at 1.88, 2 at 1.99 and 2 at 2.09 Å) and 1 F at 2.51 Å [VO₅F octahedron, uneven bonds, angles 81 to 99°]", "O1": "1 V at 1.88 Å and 5 Ba (1 at 2.73 and 4 at 2.87 Å)", "O2 and O3": "2 V at 1.99 to 2.09 Å (161 to 169° apart) and 4 Ba at 2.64 to 2.91 Å", "F": "1 V at 2.51 Å and 5 Ba (1 at 2.79 and 4 at 2.91 Å)"}, "shortest_distances_of_other_pairs_Å": {"Ba–V": 3.34, "Ba–Ba": 3.68, "V–V": 3.93}, "lowest_mixture_of_other_formulas": [{"formula": "Ba2VO4", "space_group": "P2_1/c", "share_of_atoms": 0.75, "formation_energy_eV_per_atom": -2.958, "structure_is_from": "the Materials Project"}, {"formula": "BaF2", "space_group": "Fm-3m", "share_of_atoms": 0.214, "formation_energy_eV_per_atom": -4.197, "structure_is_from": "the Materials Project"}, {"formula": "V", "share_of_atoms": 0.036}], "energy_above_that_mixture_meV_per_atom": 5}, "structure": {"origin_choice": 2, "cell": {"a": 3.929, "b": 4.168, "c": 13.576}, "sites": [["Ba", "2a", 0.25, 0.25, 0.1064], ["Ba", "2a", 0.25, 0.25, 0.3774], ["V", "2a", 0.25, 0.25, 0.7672], ["O", "2a", 0.25, 0.25, 0.9054], ["O", "2b", 0.25, 0.75, 0.2565], ["O", "2b", 0.25, 0.75, 0.752], ["F", "2a", 0.25, 0.25, 0.5826]], "relaxed_in": "r²SCAN+U (U = 1 eV on V)", "before_relaxation": {"source": "a calculated one from the Open Quantum Materials Database", "space_group": "P4/nmm", "origin_choice": 2, "cell": {"a": 4.009, "c": 13.824}, "sites": [["Ba", "2c", 0.25, 0.25, 0.1008], ["Ba", "2c", 0.25, 0.25, 0.3795], ["V", "2c", 0.25, 0.25, 0.7647], ["O", "2c", 0.25, 0.25, 0.91], ["O", "4f", 0.75, 0.25, 0.2541], ["F", "2c", 0.25, 0.25, 0.5772]]}}, "notes_on_the_results": {"notes": ["The crystal's relaxation began in space group P4/nmm with 14 atoms in the primitive cell, and didn't keep that symmetry.", "Through its 9 O, Ba1 shares faces with 5 Ba and 4 V, edges with 4 Ba, and corners with 8 Ba and 1 V. Through its 4 O and 5 F, Ba2 shares faces with 5 Ba and 4 V, edges with 4 Ba, and corners with 8 Ba and 1 V. Through its 5 O and 1 F, V shares faces with 8 Ba, and corners with 2 Ba and 4 V (V–O–V 161 to 169°).", "Another structure of this formula, one built by analogy with a form of Ba₂ScO₃F, in space group P4/nmm, lies 6 meV per atom above the crystal.", "The lowest calculated mixture of competing phases rests on the fitted energy of V, with which that metal's compounds are usually off by 0.1 eV for each of its atoms, and seldom by over 0.3. Alloys and other metal-rich compounds of V are left out in r²SCAN+U, and one of them might lower the mixture.", "Occupations of the d shells' natural orbitals, out of 1 for each spin, with U = 1 eV on V: V, majority 0.98 × 2, 0.27, 0.21, 0.18 and minority 0.21, 0.20, 0.13, 0.10 × 2.", "The electrons with a U may settle in several states, and this is the lowest that a search found in this cell. The orbitals with a U have less symmetry than the starting structure, and the atoms were free to follow."]}, "run_times": {"relaxation_and_ground_state": ["The learned potential PET-OMat, first guess at the structure, which DFT may not use (14 atoms): 13 s on 4 vCPUs (AMD EPYC).", "r²SCAN+U single point, 10 runs (14 atoms): from 19 s (36 k-points, spin-polarised) to 87 s (50 k-points, spin-polarised) on 4 vCPUs (Intel Xeon), summing to 7.6 min.", "r²SCAN+U single point, 21 runs (spin-polarised): from 6 s (28 atoms, 16 k-points, light settings) to 44 s (14 atoms, 100 k-points, light settings) on 16 vCPUs, summing to 6.8 min.", "r²SCAN+U search for the lowest filling of the orbitals, 3 runs (spin-polarised, light settings): from 82 s (28 atoms, 9 k-points) to 9.7 min (14 atoms, 16 k-points) on 4 vCPUs (Intel Xeon), summing to 15 min.", "r²SCAN+U relaxation, 7 runs (spin-polarised): from 16 s (14 atoms, 168 k-points, 2 steps) to 2.4 min (14 atoms, 84 k-points, 12 steps) on 16 vCPUs, summing to 5.8 min.", "r²SCAN+U single point with band energies, 3 runs (28 atoms, 96 k-points, spin-polarised): from 81 s (bands at 15 k-points) to 1.7 min (bands at 29 k-points) on 16 vCPUs (Intel Xeon), summing to 4.6 min.", "Together these used 6.1 vCPU-hours."]}}